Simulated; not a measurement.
{"formula": "CuGaS2", "space_group": "I-42d", "property": "how the gap and the moments change with volume and pressure", "method": {"name": "a calculation under pressure, starting from the crystal as relaxed in rVV10", "program": "VASP 6.6.1", "run_in": "rVV10", "as_run": ["VASP calculated the response to pressure, in rVV10."], "in_general": "The crystal is held at 2% less and more volume, or 1% if its gap is narrow, with its shape and atoms relaxed, in the ground state's own method and magnetic order. The gap is that method's own, and not a hybrid's. No slope counts where the two sides differ widely, as when another band edge or spin state takes over. Our DFT code or VASP gives each cell's forces, stress, moments and levels. Our DFT code relaxes the atoms, and our own scripts do so for VASP, whose stress they correct for its cutoff. They also choose the cells and take differences."}, "structure": {"cell": {"a": 5.399, "c": 10.685}, "sites": [["Cu", "4a", 0, 0, 0], ["Ga", "4b", 0, 0, 0.5], ["S", "8d", 0.2482, 0.25, 0.125]], "relaxed_in": "rVV10", "starting_structure": "a measured one from the Crystallography Open Database"}, "values": {"gap's_slope_with_the_logarithm_of_the_volume_in_eV": -4.86, "gap's_slope_with_pressure_in_meV_per_GPa": 65.2, "least_direct_gap's_slope_with_the_logarithm_of_the_volume_in_eV": -4.86, "growth_of_the_moments_for_1%_more_volume_in_%": null, "bulk_modulus_under_hydrostatic_pressure_in_GPa": 75}, "notes_on_the_results": {"notes": ["VASP calculated the response to pressure, in rVV10.", "Under pressure: with 2% less and more volume (steps of 0.02 in ln V), and the shape and atoms relaxed, the pressure changes by +1.62 and −1.36 GPa, which is a bulk modulus of 74.5 GPa. Each 1% of volume changes a by 0.34% and c by 0.32%.", "The rVV10 gap changes by +99 meV when squeezed and by −96 meV when stretched, so dE/d ln V is −4.86 eV and dE/dP is 65.2 meV per GPa.", "The gap stays direct, so the least direct gap has the same slope."]}, "run_times": {"this_calculation": ["The learned potential PET-OMat, finite-difference Hessian to precondition DFT's relaxation, 5 runs (8 atoms): 8 to 9 s each on 4 vCPUs (AMD EPYC), summing to 43 s.", "VASP, rVV10 relaxation in a fixed cell, 5 runs (8 atoms, 245 k-points): from 37 s (1 step) to 2.6 min (2 steps) on 16 vCPUs, summing to 6.5 min.", "VASP, rVV10 single point with band energies, 3 runs (8 atoms, 147 k-points, bands at 40 k-points): 39 to 62 s each on 16 vCPUs, summing to 2.4 min.", "Together these used 2.4 vCPU-hours."]}}